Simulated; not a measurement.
{"formula": "C15H13Cl4N3Zn", "space_group": "Imm2", "property": "spin–orbit splittings at the band edges", "method": {"name": "r²SCAN with spin–orbit coupling", "program": "dft", "known_error": "In our tests on 11 semiconductors with no atom heavier than tellurium, r²SCAN's split-off energies were typically 5% under the measured ones (in Carrier and Wei, arXiv:cond-mat/0403409), while its gaps are usually too narrow, and its spin splittings have had only one test against measurement (Sakano et al., arXiv:1205.3005)."}, "notes": ["The bands, and so the gap, were made self-consistent with spin–orbit coupling, with no atom moved.", "Coordinates of k are in the reciprocal axes of the conventional cell.", "The remaining notes are on the crystal's structure and ground state.", "In a crystal of molecules, the gap in r²SCAN+rVV10 was typically 35 to 45% narrower than by G₀W₀ in our tests."], "values": {"r²SCAN_gap_without_the_coupling_eV": 2.39, "r²SCAN_gap_with_the_coupling_eV": 2.39, "valence_top_at": "zone-boundary point k = (0, 1, 0)", "conduction_bottom_at": "zone-boundary point k = (0, 1, 0)", "valence_spin_splitting_meV": 0, "valence_spin_splitting_coefficient_α_eV_Å": "under 0.05", "conduction_spin_splitting_meV": 0, "conduction_spin_splitting_coefficient_α_eV_Å": "under 0.05"}, "structure": {"cell": {"a": 6.847, "b": 13.557, "c": 9.363}, "sites": [["N", "2a", 0, 0, 0], ["N", "4d", 0, 0.1577, 0.1603], ["H", "2a", 0, 0, 0.5889], ["H", "4d", 0, 0.0859, 0.1948], ["H", "4d", 0, 0.1584, 0.7226], ["H", "4d", 0, 0.2053, 0.3688], ["H", "4d", 0, 0.2872, 0.8573], ["H", "4d", 0, 0.3833, 0.2962], ["H", "4d", 0, 0.4214, 0.0314], ["Zn", "2b", 0, 0.5, 0.7017], ["C", "2a", 0, 0, 0.7047], ["C", "4d", 0, 0.0849, 0.9283], ["C", "4d", 0, 0.0886, 0.7793], ["C", "4d", 0, 0.1738, 0.0185], ["C", "4d", 0, 0.2289, 0.2585], ["C", "4d", 0, 0.2704, 0.9706], ["C", "4d", 0, 0.3262, 0.2156], ["C", "4d", 0, 0.3464, 0.07], ["Cl", "4c", 0.2388, 0, 0.3514], ["Cl", "4d", 0, 0.356, 0.5801]], "relaxed_in": "r²SCAN+rVV10", "starting_structure": "a measured one from the Crystallography Open Database"}, "ground_state": {"method": "r²SCAN+rVV10", "program": "dft", "energy_above_hull_meV_per_atom": 201, "magnetic_order": "none"}, "notes_on_the_results": {"notes": ["Without the coupling, neither edge is a threefold level that lies clear of the other bands, so no split-off energy is given.", "Spins at the valence edge: the band's two branches lie within 1 meV of each other. Near the zone-boundary point k = (0, 1, 0) they have no splitting that is linear in k, or one with a coefficient under 0.05 eV Å. The fit gives about 0.023, which is too small to be resolved here.", "Spins at the conduction edge: the band's two branches lie within 1 meV of each other. Near the zone-boundary point k = (0, 1, 0) they have no splitting that is linear in k, or one with a coefficient under 0.05 eV Å."]}, "run_times": {"this_property": ["r²SCAN single point (36 atoms, 24 k-points): 10 s on 4 vCPUs (AMD EPYC).", "r²SCAN single point (36 atoms, 96 k-points): 7 s on 16 vCPUs (AMD EPYC).", "r²SCAN single point with band energies, 2 runs (36 atoms, 24 k-points): 9 s (bands at 20 k-points) and 10 s (bands at 58 k-points) on 16 vCPUs (AMD EPYC).", "r²SCAN+SOC single point with band energies (36 atoms, 24 k-points, with a search for the band edges over many further k-points): 73 s on 16 vCPUs (Intel Xeon).", "Together these used 27 vCPU-minutes."]}}